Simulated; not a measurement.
{"formula": "AcHS", "space_group": "P6_3/mmc", "property": "orbital make-up of the electronic states", "method": {"name": "r²SCAN, with Löwdin's projections of the states", "program": "our DFT code", "known_error": "In our tests on 61 crystals, our DFT code and VASP agreed within 0.05 eV on a centre and 1 point on a share nine times in ten, but another choice of orbitals often changes a share by 10 to 60% of itself, and typically moves a centre by 0.1 eV, or by 0.3 for an early metal's d and 0.7 for a metal's p."}, "notes": ["Our DFT code projects the states on free atoms' orbitals, made orthogonal by Löwdin's method, and our own script averages over energy, so counts and shares are approximate.", "A shell's centre is the mean energy of the middle 80% of its filled states, over all its element's atoms, and its marks are the means around their 10% and 90% points. Its count includes its share of the bonds, so a formally empty shell has one too.", "Energies are from the valence-band top, and states are counted down to −12 eV, or −17 for Ac 6d and S 3p. A shell may have gaps between its marks, so its centre is a mean and needn't be a level. Weight in a distant band can pull a mark far out, and the centre too.", "The shares of the highest filled and the lowest empty state are means over any states that are degenerate with them. Those within 0.3 eV can differ, since a flatter band nearby can outweigh that state.", "The rest of the states lies in shells that aren't named, such as most elements' outer s, or in no orbital, as between the atoms. Most metals' empty p shells aren't projected on, so their neighbours' counts and shares take in part of that weight.", "The d shell of Ac is wide enough to take in part of the neighbours' states, so its weight in the filled states can be too high.", "The f shell of Ac is empty in the free atom, so its count is mixed in from other states, and its weight in the filled states depends much on the projection.", "r²SCAN puts the empty f levels of Ac too low, so their share of the lowest empty states can be too high.", "The values leave out spin–orbit coupling.", "The remaining notes are on the crystal's structure and ground state.", "The gap in r²SCAN is typically 20 to 30% too narrow, by our tests."], "values": {"filled_shells": {"Ac 6d": {"electrons_per_atom": 1.8, "centre_eV": null, "lower_mark_eV": null, "upper_mark_eV": -0.5}, "Ac 5f": {"electrons_per_atom": 0.5, "centre_eV": -1.51, "lower_mark_eV": -8.2, "upper_mark_eV": -0.3}, "H 1s": {"electrons_per_atom": 1.1, "centre_eV": -1.27, "lower_mark_eV": -2.9, "upper_mark_eV": -0.2}, "S 3p": {"electrons_per_atom": 4.6, "centre_eV": -1.33, "lower_mark_eV": -2.7, "upper_mark_eV": -0.5}}, "shares_within_0.3_eV_of_the_valence_band_top_percent": {"S 3p": 37, "H 1s": 34, "Ac 6d": 16, "Ac 5f": 9, "the rest": 4}, "shares_within_0.3_eV_of_the_conduction_band_bottom_percent": {"Ac 6d": 70, "Ac 5f": 15, "S 3p": 2, "H 1s": 1, "the rest": 11}, "shares_of_the_highest_filled_state_percent": {"H 1s": 47, "S 3p": 26, "Ac 6d": 11, "Ac 5f": 10, "the rest": 6}, "shares_of_the_lowest_empty_state_percent": {"Ac 6d": 73, "Ac 5f": 14, "H 1s": 1, "the rest": 12}}, "structure": {"cell": {"a": 4.233, "c": 7.865}, "sites": [["Ac", "2c", "1/3", "2/3", 0.25], ["H", "2d", "1/3", "2/3", 0.75], ["S", "2a", 0, 0, 0]], "relaxed_in": "r²SCAN", "starting_structure": "a calculated one from the Alexandria database"}, "ground_state": {"method": "r²SCAN", "program": "our DFT code", "energy_above_hull_meV_per_atom": 0, "magnetic_order": "none"}, "notes_on_the_results": {"notes": ["Part of Ac 6d lies far down, among the s bands, which pull its lower mark down to −10.9 eV, and can pull its centre too, which comes out at −2.45 eV, so neither is given as a value."]}, "run_times": {"this_property": ["Our DFT code, r²SCAN single point with density of states (6 atoms, 196 k-points, 1,575-point k-mesh for the density of states): 31 s on 4 vCPUs (Intel Xeon)."]}}